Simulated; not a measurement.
{"formula": "ZrV2Al4", "space_group": "I4/mmm", "property": "orbital make-up of the electronic states", "method": {"name": "r²SCAN, with Löwdin's projections of the states", "program": "our DFT code", "known_error": "In our tests on 61 crystals, our DFT code and VASP agreed within 0.05 eV on a centre and 1 point on a share nine times in ten, but another choice of orbitals often changes a share by 10 to 60% of itself, and typically moves a centre by 0.1 eV, or by 0.3 for an early metal's d and 0.7 for a metal's p."}, "notes": ["Our DFT code projects the states on free atoms' orbitals, made orthogonal by Löwdin's method, and our own script averages over energy, so counts and shares are approximate.", "A shell's centre is the mean energy of the middle 80% of its filled states, over all its element's atoms, and its marks are the means around their 10% and 90% points. Its count includes its share of the bonds, so a formally empty shell has one too.", "Energies are from the Fermi level, and states are counted down to −17 eV. A shell may have gaps between its marks, so its centre is a mean and needn't be a level. Weight in a distant band can pull a mark far out, and the centre too.", "Densities of states are of both spins, and are converged to about 5%, except beside narrow peaks and in dips. Those at the Fermi level are averaged over about 0.1 eV, so beside a steep edge they take in its tail.", "The rest of the states lies in shells that aren't named, such as most elements' outer s, or in no orbital, as between the atoms. Most metals' empty p shells aren't projected on, so their neighbours' counts and shares take in part of that weight."], "caution": "The crystal's structure or ground state is in some doubt; see the notes after the results.", "structure": {"cell": {"a": 6.582, "c": 5.178}, "sites": [["Zr", "2a", 0, 0, 0], ["V", "4d", 0, 0.5, 0.25], ["Al", "8h", 0.3028, 0.3028, 0]], "relaxed_in": "r²SCAN", "starting_structure": "a calculated one, made by putting other elements into a structure from the Materials Project or the Crystallography Open Database and relaxing it with the learned potential PET-OMat"}, "values": {"filled_shells": {"Zr 4d": {"electrons_per_atom": 3.2, "centre_eV": -1.85, "lower_mark_eV": -5.4, "upper_mark_eV": -0.4}, "V 3d": {"electrons_per_atom": 4.0, "centre_eV": -1.62, "lower_mark_eV": -3.6, "upper_mark_eV": -0.6}, "Al 3p": {"electrons_per_atom": 2.3, "centre_eV": -3.19, "lower_mark_eV": -6.8, "upper_mark_eV": -1.0}}, "states_at_the_fermi_level_per_eV_per_atom": 0.26, "mean_states_per_eV_per_atom_in_ranges_from_the_fermi_level": {"−1.5 to 0 eV": 0.77, "−0.3 to 0 eV": 0.23, "0 to 0.3 eV": 0.45, "0 to 1.5 eV": 0.55}, "shares_at_the_fermi_level_percent": {"Zr 4d": 42, "V 3d": 35, "Al 3p": 17, "the rest": 7}, "states_at_the_fermi_level_per_eV_per_atom_of_its_element": {"Zr 4d": 0.75, "V 3d": 0.31, "Al 3p": 0.077}}, "ground_state": {"method": "r²SCAN", "program": "our DFT code", "energy_above_hull_meV_per_atom": 0, "magnetic_order": "antiferromagnetic"}, "notes_on_the_results": {"notes": ["Within 1.5 eV of the Fermi level the density of states, per eV and atom and averaged over about 0.1 eV, is highest (1.27) at −1.20 eV. It stays above half of that from −2.63 to −0.48 eV, which reaches beyond those 1.5 eV. Within 1.5 eV of the Fermi level it is lowest (0.16) at +0.65 eV.", "The remaining notes are on the crystal's structure and ground state.", "Only some starts reach its moments, and DFT often gives such a metal moments that the real one lacks, so this one's may not be real."]}, "run_times": {"this_property": ["Our DFT code, r²SCAN single point with density of states (14 atoms, 252 k-points, 1,300-point k-mesh for the density of states, spin-polarised): 24 s on 16 vCPUs (AMD EPYC)."]}}